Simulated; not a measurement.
{"series": "The residual resistivity of IrSi (MnP type) with defects, about 6 for each 100 of all the crystal's sites", "what_changes": "the defect", "about": "These values are gathered from the members' own records, and the series may have further members that aren't given here. A pair of members is compared in the methods that have both. The methods disagree on it if two put it in opposite orders, each by more than any stated margin, and it's otherwise too close to tell if one is within that margin. Signs are counted likewise. A percentage is null where the mean size is within the margin. Agreement between methods doesn't show that they're right.", "quantities": [{"quantity": "the residual resistivity, in µΩ·cm", "methods_and_checks": [{"for": ["Ir on sites of Si", "Si on sites of Ir", "vacancies on sites of Ir", "vacancies on sites of Si"], "about": "The Kubo–Greenwood formula on plane-wave DFT in VASP, with our own extrapolation from an added scattering rate η to none, in three random supercells of about 200 sites, with their atoms at rest after relaxations by a learned potential and then PBEsol. The cells' scatter leaves a value unsure by several per cent or more, in all the methods alike, so close members' order is unsure. We didn't calculate whether a crystal would hold so much disorder. We compared about 680 of our results with about 3 defects for each 100 sites, in PBEsol, with the dilute limit by another method and program, which they needn't match exactly. In hosts with ample carriers, about 530 defects with no spin gave a median of 0.99 times that limit, with four fifths between 0.78 and 1.22 times, and all between 0.3 and 2.5. Another 70 weak scatterers, whose limit is under 5 µΩ·cm, gave 0.8 to 2.3 times, and 34 that were run with spin 0.2 to 1.9. In semimetals and other hosts with few carriers, 46 gave 0.1 to 3.3 times. That leaves out the cases that we call unresolved and ten whose guests lay in another place, and no larger amount was compared. The functionals share these errors, so their spread is no bound on them. This method narrowly passed its lab check on crystals. r²SCAN (or PBEsol, for three with moments) was off by a factor of 1.32 on average, where our limit for passing is 1.35, against the measured residual resistivities of 21 crystals with 2 to 26% of vacancies or solutes. It gave 0.6 to 1.3 times the measured value, but 3.5 times for one nitride whose perfect crystal is unstable. It put in the right order all ten pairs that differ only in amount, and whose measured values differ by over 20%. None had interstitials or exchanged atoms, and none was of NiAl, TiN, Ru, Mo, Rh or Ir."}, {"for": ["O between the sites"], "about": "The Kubo–Greenwood formula on plane-wave DFT in VASP, with our own extrapolation from an added scattering rate η to none, in three random supercells of about 200 sites, with their atoms at rest after relaxations by a learned potential and then PBEsol. That potential alone chose the place between the sites. The cells' scatter leaves a value unsure by several per cent or more, in all the methods alike, so close members' order is unsure. We didn't calculate whether a crystal would hold so much disorder. We compared about 680 of our results with about 3 defects for each 100 sites, in PBEsol, with the dilute limit by another method and program, which they needn't match exactly. In hosts with ample carriers, about 530 defects with no spin gave a median of 0.99 times that limit, with four fifths between 0.78 and 1.22 times, and all between 0.3 and 2.5. Another 70 weak scatterers, whose limit is under 5 µΩ·cm, gave 0.8 to 2.3 times, and 34 that were run with spin 0.2 to 1.9. In semimetals and other hosts with few carriers, 46 gave 0.1 to 3.3 times. That leaves out the cases that we call unresolved and ten whose guests lay in another place, and no larger amount was compared. The functionals share these errors, so their spread is no bound on them. This method narrowly passed its lab check on crystals. r²SCAN (or PBEsol, for three with moments) was off by a factor of 1.32 on average, where our limit for passing is 1.35, against the measured residual resistivities of 21 crystals with 2 to 26% of vacancies or solutes. It gave 0.6 to 1.3 times the measured value, but 3.5 times for one nitride whose perfect crystal is unstable. It put in the right order all ten pairs that differ only in amount, and whose measured values differ by over 20%. None had interstitials or exchanged atoms, and none was of NiAl, TiN, Ru, Mo, Rh or Ir."}], "members": [{"member": "Ir on sites of Si", "note": "In our other runs, in r²SCAN and PBEsol, this crystal distorted throughout a point defect's cell, so part of the value may come from the host's own distortion. A cell changed its shape by 6%, which a film's surroundings might not allow.", "r²SCAN": 227.0, "PBEsol": 215.0, "LDA": 214.0}, {"member": "O between the sites", "note": "Above about 300 µΩ·cm, localisation and the functionals' too small gaps matter, so the true value may be far higher. In our other runs, in r²SCAN and PBEsol, this crystal distorted throughout a point defect's cell, so part of the value may come from the host's own distortion.", "r²SCAN": 305.0, "PBEsol": 285.0, "LDA": 282.0}, {"member": "Si on sites of Ir", "note": "In our other runs, in r²SCAN and PBEsol, this crystal distorted throughout a point defect's cell, so part of the value may come from the host's own distortion. A cell changed its shape by 8%, which a film's surroundings might not allow. So it may no longer have the named structure.", "r²SCAN": 265.0, "PBEsol": 258.0, "LDA": 255.0}, {"member": "vacancies on sites of Ir", "note": "In r²SCAN, PBEsol and LDA the cells differ so much that the value is over 15% unsure. Above about 300 µΩ·cm, localisation and the functionals' too small gaps matter, so the true value may be far higher. In our other runs, in r²SCAN and PBEsol, this crystal distorted throughout a point defect's cell, so part of the value may come from the host's own distortion.", "r²SCAN": 305.0, "PBEsol": 283.0, "LDA": 278.0}, {"member": "vacancies on sites of Si", "note": "In our other runs, in r²SCAN and PBEsol, this crystal distorted throughout a point defect's cell, so part of the value may come from the host's own distortion. A cell changed its shape by 8%, which a film's surroundings might not allow. So it may no longer have the named structure.", "r²SCAN": 217.0, "PBEsol": 198.0, "LDA": 193.0}], "agreement": {"margin": 2.0, "all methods": {"on_each_member's_sign": {"agree": 5, "disagree": 0}, "on_each_pair's_order": {"agree": 9, "disagree": 0, "too_close_to_tell": 1}}, "PBEsol against r²SCAN": {"on_each_member's_sign": {"agree": 5, "disagree": 0}, "on_each_pair's_order": {"agree": 9, "disagree": 0, "too_close_to_tell": 1}, "mean_difference": -16.0, "mean_absolute_difference_as_percent_of_the_mean_size": 6.1, "mean_absolute_difference_in_changes_between_members_as_percent_of_their_mean_size": 15.0}, "LDA against r²SCAN": {"on_each_member's_sign": {"agree": 5, "disagree": 0}, "on_each_pair's_order": {"agree": 9, "disagree": 0, "too_close_to_tell": 1}, "mean_difference": -19.4, "mean_absolute_difference_as_percent_of_the_mean_size": 7.4, "mean_absolute_difference_in_changes_between_members_as_percent_of_their_mean_size": 17.7}}}]}